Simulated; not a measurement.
{"material": "amorphous SiO₂/largely crystalline HfO₂ with an oxide layer of 75% Ge and 25% Ba", "family": "dipole layers between amorphous silica and largely crystalline hafnia", "design": {"dopant": "Ba", "codopant": "Ge", "share": 75}, "added_cations_1e14_per_cm2": {"Ba": 1.81, "Ge": 5.44}, "method": "Learned potentials made this structure. NEP89 quenched the two films, and PET-MAD relaxed them, and then, with every mass set to 25 u, melted the middle of the stack at 5000 K, held it at 3200 K for 4.5 ps, cooled it to 1400 K in 9 ps and then to 100 K, and relaxed it. r²SCAN at 500 eV (PAW, Γ point, dipole correction) then relaxed it for up to 12 steps, towards 0.12 eV/Å. Atoms tagged 0 stayed where the potentials put them, and those tagged 2 moved as one body. The undoped stacks' and crystalline oxides' values were calculated beforehand in the DFT code, with the same PAW files. A threshold shift is the vacuum step of a blank, which is the same stack with a layer of HfO₂, less this stack's.", "check_against_measurements": "This method missed its check: for six elements, differences between mean shifts were 0.32 V off, where 0.25 was allowed and predicting no change gives 0.44. That supports a large change's direction, and not its size. The other quantities are unchecked. No measured shift was compared for Ba. No measured shift was compared for Ge.", "limits": "There is no silicon channel, gate metal or fixed charge, and the layer was put at the interface by hand. The potentials have no explicit long-range electrostatics. PET-MAD's energies favour large dipoles more than r²SCAN's do, so it probably exaggerates differences between layers. The slab's free faces can set its gap. The melt's height is fixed by an assumed volume for each oxide, which the added thickness mostly repeats.", "note": "This is one small glass. Its step scatters from glass to glass by 0.6 to 1.2 V, depending on the layer, so only the mean of many is a prediction. A state's shares are as the DFT code divides it among the atoms, and another division would give other shares.", "zero_of_the_shifts": "The blank only adds HfO₂ to HfO₂, which should shift nothing, yet its vacuum step lies 0.26 ± 0.05 V from that of the stack with no layer, for an unknown cause. So the zero of these shifts is unsure by about that much, and those from the blank were mostly more negative than the measured ones.", "threshold_shift_of_all_cells_V": {"mean": -0.513, "standard_error": 0.077, "cells": 126, "mean_from_the_stack_with_no_layer": -0.243}, "r2SCAN": {"vacuum_step_hafnia_less_silica_eV": -1.296, "slab_gap_eV": 3.881, "highest_filled_state_shares": {"Si": 0.01, "O": 0.95, "Hf": 0.01, "Ge": 0.02, "Ba": 0.0}, "lowest_empty_state_shares": {"Si": 0.02, "O": 0.53, "Hf": 0.13, "Ge": 0.31, "Ba": 0.01}, "threshold_shift_V": -0.556, "largest_force_left_eV_per_angstrom": 0.403, "dopants": {"Ba": {"effective_coordination_number": 7.43, "oxygen_bond_angstrom": 2.851, "share_of_its_oxygens_on_Si": 0.73, "share_of_its_oxygens_on_Hf": 0.33}, "Ge": {"effective_coordination_number": 4.49, "oxygen_bond_angstrom": 1.806, "share_of_its_oxygens_on_Si": 0.38, "share_of_its_oxygens_on_Hf": 0.38}}, "Si_O_Si_bridges": 42, "oxygens_on_one_Si": 12, "O_O_bonds": 0}, "structure_from_the_learned_potentials": {"cell_angstrom": [10.5, 10.5, 29.0], "elements": "Si Si Si O O O O O Si O O O O O O O O O Si O Si O O O Si O O O O O Si O Si O O Si Si O Si Si Si O O O Si O O O Si O O Si O Si Si O O O O O O O O Si O O O Si Si O Si Si Hf O O Hf Hf O Hf O O O O O O Hf O Hf O Hf Hf O O Hf Hf O O O O Hf O O Hf O O O O Hf Hf Hf O Hf O O O O O Hf O O O O O Hf O Hf Hf O Hf O O O Hf O Hf O O O O O Hf O O O O Ge Ge O Ge O O Ba O Ge O O Ba Ge O O O O O Ge O O", "tags": "1010001100100101101101001010101101011000111101100110110100011001010110001221222122211212222212121222111211211122111121211121212211112222212111211111111111111111111111", "positions_angstrom": [[4.957, 9.521, 10.42], [5.356, 6.507, 5.759], [5.48, 1.726, 9.115], [4.18, 5.397, 5.598], [1.628, 4.806, 5.526], [1.114, 8.47, 7.693], [4.994, 2.764, 10.255], [6.357, 4.963, 11.163], [8.049, 5.33, 5.97], [6.78, 2.412, 8.423], [9.862, 1.756, 10.479], [6.089, 2.103, 5.906], [2.906, 4.525, 7.822], [0.189, 3.986, 11.643], [0.042, 10.028, 5.894], [8.48, 6.181, 12.739], [6.246, 7.162, 16.421], [6.75, 5.894, 5.165], [2.91, 5.592, 9.056], [10.146, 7.436, 16.315], [1.043, 8.726, 6.1], [5.515, 8.188, 9.655], [2.514, 9.02, 5.541], [9.442, 9.755, 8.227], [0.61, 1.809, 9.382], [4.476, 9.098, 7.445], [3.415, 9.556, 9.932], [7.927, 3.803, 6.479], [0.625, 3.417, 15.096], [8.487, 1.21, 6.676], [0.414, 4.562, 10.135], [1.795, 1.002, 10.122], [0.017, 8.71, 8.85], [2.699, 9.09, 19.675], [3.513, 2.834, 5.885], [10.121, 2.204, 14.808], [9.756, 2.655, 11.846], [0.571, 7.324, 5.44], [4.574, 1.642, 6.258], [4.758, 7.742, 8.279], [4.881, 4.206, 11.079], [8.218, 3.162, 12.032], [5.783, 0.351, 9.946], [6.808, 4.287, 13.962], [0.358, 5.767, 5.879], [1.03, 3.346, 9.276], [0.765, 9.15, 10.208], [5.62, 6.753, 7.341], [9.351, 6.058, 8.405], [1.513, 5.726, 9.907], [9.401, 4.948, 9.596], [4.083, 9.208, 5.864], [4.028, 5.184, 10.132], [3.667, 9.289, 13.144], [9.804, 0.37, 7.098], [9.61, 7.433, 9.183], [4.896, 7.964, 5.139], [0.142, 5.61, 7.5], [4.504, 1.344, 7.863], [5.34, 1.882, 15.838], [4.965, 9.559, 12.05], [0.369, 1.413, 7.803], [4.37, 0.25, 5.44], [1.329, 4.19, 16.341], [9.456, 5.36, 5.144], [2.379, 9.872, 12.26], [3.315, 7.041, 8.445], [2.059, 10.002, 10.684], [7.747, 4.12, 15.318], [8.207, 6.273, 7.291], [3.06, 4.377, 6.198], [7.349, 2.369, 6.887], [6.3, 7.346, 18.464], [9.868, 5.154, 23.804], [6.371, 7.961, 23.86], [8.024, 10.247, 19.632], [1.121, 9.112, 23.429], [9.87, 10.404, 23.805], [8.118, 3.862, 23.433], [6.331, 5.918, 20.116], [1.12, 7.643, 22.038], [1.118, 5.118, 21.846], [2.868, 5.155, 23.8], [1.106, 1.545, 18.463], [6.359, 0.94, 20.179], [2.87, 1.279, 22.33], [0.003, 0.995, 15.817], [8.121, 9.112, 23.433], [6.366, 2.712, 23.861], [6.369, 1.276, 22.335], [1.119, 3.863, 23.428], [8.117, 2.391, 22.047], [2.641, 3.785, 19.551], [2.87, 6.529, 22.33], [8.279, 5.06, 19.803], [4.628, 10.368, 21.847], [4.831, 0.795, 17.995], [2.87, 7.965, 23.855], [4.625, 5.119, 21.848], [4.62, 3.862, 23.43], [3.033, 1.032, 20.114], [2.88, 6.251, 20.216], [1.072, 10.345, 19.652], [8.12, 7.642, 22.044], [9.795, 9.118, 19.735], [4.531, 6.129, 18.231], [8.119, 5.115, 21.85], [2.999, 7.563, 18.348], [9.824, 7.68, 18.261], [3.109, 2.167, 18.284], [4.622, 7.643, 22.042], [9.867, 1.276, 22.333], [2.676, 7.819, 16.439], [0.344, 4.117, 17.69], [3.975, 10.475, 14.271], [6.71, 3.959, 16.509], [8.119, 10.366, 21.85], [6.413, 2.318, 17.66], [6.369, 5.153, 23.807], [9.986, 3.802, 20.062], [6.12, 9.914, 15.707], [1.775, 5.62, 15.763], [1.118, 10.368, 21.846], [9.716, 2.437, 18.614], [9.873, 7.964, 23.856], [4.716, 10.112, 19.717], [4.623, 9.112, 23.431], [1.117, 2.391, 22.039], [1.062, 5.088, 19.683], [2.831, 0.5, 16.647], [7.926, 8.842, 17.662], [9.883, 6.348, 20.21], [6.371, 6.526, 22.334], [4.62, 2.393, 22.041], [9.869, 6.527, 22.332], [6.37, 10.402, 23.809], [2.871, 10.405, 23.799], [7.854, 3.456, 18.751], [2.868, 2.715, 23.854], [4.403, 3.86, 12.546], [4.408, 4.868, 19.771], [6.529, 8.861, 19.915], [9.87, 2.714, 23.858], [9.748, 1.096, 20.176], [1.21, 9.188, 14.879], [4.564, 0.297, 15.976], [7.184, 8.571, 16.007], [8.757, 5.363, 15.376], [7.549, 4.778, 12.399], [4.979, 3.226, 18.753], [3.637, 7.798, 13.627], [5.711, 1.727, 13.144], [8.602, 2.7, 15.214], [9.162, 6.754, 14.346], [8.195, 6.414, 18.34], [4.734, 8.687, 18.243], [4.354, 5.739, 14.877], [1.228, 10.259, 16.214], [8.157, 8.214, 14.604], [10.143, 1.854, 13.212], [0.339, 6.901, 13.911], [2.689, 3.413, 16.774], [0.72, 9.506, 17.742], [1.216, 7.41, 15.423], [1.117, 6.691, 18.431], [8.129, 1.108, 18.051]]}, "structure_after_r2SCAN": {"cell_angstrom": [10.5, 10.5, 29.0], "elements": "Si Si Si O O O O O Si O O O O O O O O O Si O Si O O O Si O O O O O Si O Si O O Si Si O Si Si Si O O O Si O O O Si O O Si O Si Si O O O O O O O O Si O O O Si Si O Si Si Hf O O Hf Hf O Hf O O O O O O Hf O Hf O Hf Hf O O Hf Hf O O O O Hf O O Hf O O O O Hf Hf Hf O Hf O O O O O Hf O O O O O Hf O Hf Hf O Hf O O O Hf O Hf O O O O O Hf O O O O Ge Ge O Ge O O Ba O Ge O O Ba Ge O O O O O Ge O O", "tags": "1010001100100101101101001010101101011000111101100110110100011001010110001221222122211212222212121222111211211122111121211121212211112222212111211111111111111111111111", "positions_angstrom": [[4.916, 9.465, 10.406], [5.356, 6.507, 5.759], [5.479, 1.715, 9.114], [4.18, 5.397, 5.598], [1.628, 4.806, 5.526], [1.114, 8.47, 7.693], [5.012, 2.759, 10.247], [6.343, 5.04, 11.0], [8.049, 5.33, 5.97], [6.78, 2.412, 8.423], [9.896, 1.717, 10.401], [6.089, 2.103, 5.906], [2.906, 4.525, 7.822], [0.193, 3.961, 11.602], [0.042, 10.028, 5.894], [8.634, 6.229, 12.451], [6.282, 7.294, 15.916], [6.75, 5.894, 5.165], [2.884, 5.599, 9.047], [10.299, 7.544, 15.725], [1.043, 8.726, 6.1], [5.529, 8.169, 9.641], [2.514, 9.02, 5.541], [9.442, 9.755, 8.227], [0.641, 1.854, 9.333], [4.476, 9.098, 7.445], [3.399, 9.536, 9.853], [7.927, 3.803, 6.479], [0.663, 3.551, 14.7], [8.487, 1.21, 6.676], [0.4, 4.591, 10.12], [1.886, 1.084, 9.999], [0.017, 8.71, 8.85], [2.734, 9.12, 19.226], [3.513, 2.834, 5.885], [10.118, 2.352, 14.626], [9.709, 2.66, 11.715], [0.571, 7.324, 5.44], [4.574, 1.642, 6.258], [4.758, 7.742, 8.279], [4.904, 4.224, 11.028], [8.184, 3.21, 11.758], [5.727, 0.338, 9.996], [6.9, 4.382, 13.704], [0.358, 5.767, 5.879], [1.005, 3.399, 9.223], [0.752, 9.23, 10.176], [5.62, 6.753, 7.341], [9.351, 6.058, 8.405], [1.481, 5.765, 9.882], [9.375, 4.951, 9.593], [4.083, 9.208, 5.864], [3.958, 5.16, 10.142], [3.489, 9.309, 13.052], [9.804, 0.37, 7.098], [9.623, 7.429, 9.187], [4.896, 7.964, 5.139], [0.142, 5.61, 7.5], [4.504, 1.344, 7.863], [5.365, 1.994, 15.467], [4.848, 9.329, 12.016], [0.369, 1.413, 7.803], [4.37, 0.25, 5.44], [1.431, 4.342, 15.909], [9.456, 5.36, 5.144], [2.35, 10.058, 12.141], [3.315, 7.041, 8.445], [2.061, 10.082, 10.57], [7.79, 4.326, 15.078], [8.207, 6.273, 7.291], [3.06, 4.377, 6.198], [7.349, 2.369, 6.887], [6.353, 7.378, 17.967], [9.911, 5.154, 23.333], [6.414, 7.961, 23.388], [8.09, 10.244, 19.166], [1.164, 9.112, 22.957], [9.913, 10.404, 23.334], [8.161, 3.861, 22.962], [6.379, 5.939, 19.624], [1.163, 7.642, 21.567], [1.161, 5.118, 21.375], [2.911, 5.154, 23.329], [1.183, 1.617, 18.118], [6.404, 0.945, 19.726], [2.913, 1.278, 21.859], [0.029, 1.213, 15.699], [8.164, 9.111, 22.962], [6.409, 2.711, 23.389], [6.412, 1.275, 21.864], [1.162, 3.862, 22.957], [8.16, 2.39, 21.575], [2.697, 3.836, 19.112], [2.913, 6.528, 21.859], [8.341, 5.101, 19.324], [4.671, 10.367, 21.376], [4.933, 0.816, 17.56], [2.913, 7.964, 23.384], [4.668, 5.118, 21.377], [4.663, 3.862, 22.959], [3.121, 1.053, 19.657], [2.928, 6.285, 19.747], [1.104, 10.37, 19.218], [8.163, 7.641, 21.573], [9.831, 9.099, 19.272], [4.57, 6.164, 17.729], [8.162, 5.115, 21.379], [3.033, 7.607, 17.915], [9.894, 7.739, 17.698], [3.156, 2.241, 17.858], [4.665, 7.642, 21.571], [9.91, 1.276, 21.862], [2.651, 8.093, 16.09], [0.445, 4.204, 17.251], [3.976, 10.476, 14.094], [6.675, 4.142, 16.199], [8.162, 10.366, 21.379], [6.494, 2.395, 17.246], [6.412, 5.152, 23.336], [10.035, 3.813, 19.571], [6.236, 10.092, 15.285], [1.912, 5.764, 15.33], [1.161, 10.367, 21.375], [9.782, 2.439, 18.114], [9.916, 7.963, 23.385], [4.771, 10.125, 19.278], [4.666, 9.112, 22.96], [1.16, 2.391, 21.568], [1.093, 5.113, 19.2], [2.853, 0.627, 16.34], [8.0, 8.891, 17.182], [9.929, 6.351, 19.751], [6.414, 6.525, 21.863], [4.663, 2.392, 21.569], [9.912, 6.527, 21.86], [6.413, 10.402, 23.338], [2.914, 10.404, 23.327], [7.945, 3.497, 18.26], [2.91, 2.714, 23.383], [4.484, 3.873, 12.511], [4.458, 4.923, 19.299], [6.584, 8.861, 19.437], [9.913, 2.713, 23.386], [9.778, 1.101, 19.7], [1.2, 9.469, 14.445], [4.639, 0.382, 15.705], [7.246, 8.702, 15.531], [8.824, 5.535, 15.092], [7.632, 4.879, 12.151], [5.037, 3.247, 18.348], [3.134, 7.835, 13.581], [5.871, 1.692, 12.91], [8.644, 2.894, 15.126], [9.353, 6.919, 14.074], [8.262, 6.462, 17.855], [4.781, 8.725, 17.792], [4.462, 5.521, 14.682], [1.264, 10.398, 15.87], [8.253, 8.354, 14.16], [9.99, 1.846, 13.089], [0.464, 7.052, 13.382], [2.786, 3.535, 16.333], [0.685, 9.595, 17.326], [1.5, 7.617, 14.757], [1.152, 6.738, 17.968], [8.163, 1.126, 17.614]]}, "run_times": ["melt and quench of 2 cells with the learned potential PET-MAD, 64 runs (166 atoms): 2,185 to 6,612 s each on 4 vCPUs (AMD EPYC, Intel Xeon).", "r²SCAN relaxation, 128 runs (166 atoms): 106 to 1,053 s each on 16 vCPUs (AMD EPYC, Intel Xeon).", "HSE06 single point, 4 runs (166 atoms): 388 to 528 s each on 16 vCPUs (AMD EPYC)."]}